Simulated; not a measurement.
{"formula": "BaIrZn3", "space_group": "P4/nmm", "property": "relaxed structure and formation energy", "method": {"name": "r²SCAN", "program": "dft", "known_error": "On alloys and other crystals with few anions or none in our tests, it missed measured formation enthalpies by 0.05 eV per atom and volumes by 1.5% on average. Its competing phases and elements may have used any of our builds. Put on one zero, their energies agreed within 0.13 meV per atom in nine of ten, but about one magnetic run in fifty ended in another state."}, "notes": ["The values with spin–orbit coupling rest on a further run, with no atom moved. All the others leave it out.", "The hull is built from a list of measured and predicted phases of these elements, in the same method. Most of those were relaxed by a learned potential and then loosely by DFT, which in a few left the potential's cell as it was.", "In our tests the cohesive energies of 22 transition metals missed by 0.4 eV per atom on average, and a compound carries its elements' errors in proportion.", "The states at the Fermi level are averaged over about 0.1 eV.", "A label such as Zn1 counts that element's sites, in the structure's order.", "The formation energy is relative to bcc Ba, fcc Ir and hcp Zn."], "caution": "Some of these results are doubtful; see the notes after them.", "structure": {"origin_choice": 2, "cell": {"a": 6.885, "c": 4.869}, "sites": [["Ba", "2a", 0.75, 0.25, 0], ["Ir", "2c", 0.25, 0.25, 0.4856], ["Zn", "2c", 0.25, 0.25, 0.9858], ["Zn", "4e", 0, 0, 0.5]], "relaxed_in": "r²SCAN", "before_relaxation": {"source": "a calculated one from the Open Quantum Materials Database", "space_group": "P4/nmm", "origin_choice": 2, "cell": {"a": 6.727, "c": 5.038}, "sites": [["Ba", "2a", 0.75, 0.25, 0], ["Ir", "2c", 0.25, 0.25, 0.358], ["Zn", "2c", 0.25, 0.25, 0.8615], ["Zn", "4e", 0, 0, 0.5]]}}, "values": {"formation_energy_eV_per_atom": -0.394, "energy_above_hull_meV_per_atom": 0, "cohesive_energy_eV_per_atom": 3.11, "band_gap_eV": 0.0, "states_at_fermi_level_per_eV_per_atom": 0.49, "unenhanced_sommerfeld_coefficient_mJ_per_K2_per_mol_of_atoms": 1.15, "density_g_per_cm3": 7.56, "volume_Å3_per_atom": 23.08, "magnetic_order": "none", "formation_energy_with_spin_orbit_eV_per_atom": -0.39, "band_gap_with_spin_orbit_eV": 0.0, "states_at_fermi_level_with_spin_orbit_per_eV_per_atom": 0.48, "dimensions_of_bonding": 3, "is_polar": false, "nearest_neighbours_Å": {"Ir–Zn": 2.43, "Ba–Zn": 3.44}, "neighbours": {"Ba": "12 Zn at 3.44 Å [cuboctahedron]", "Ir": "6 Zn (1 at 2.43 and 5 at 2.44 Å) [octahedron]", "Zn1": "2 Ir at 2.43 and 2.44 Å (180° apart), 8 Zn (4 at 3.39 and 4 at 3.49 Å) and 4 Ba at 3.44 Å", "Zn2": "2 Ir at 2.44 Å (180° apart), 8 Zn (2 at 3.39, 4 at 3.44 and 2 at 3.49 Å) and 4 Ba at 3.44 Å"}, "lowest_mixture_of_other_formulas": [{"formula": "Ba3Ir2Zn7", "space_group": "I4/mmm", "share_of_atoms": 0.4, "formation_energy_eV_per_atom": -0.312, "structure_is_from": "Alexandria"}, {"formula": "BaIr2Zn3", "space_group": "Cmcm", "share_of_atoms": 0.4, "formation_energy_eV_per_atom": -0.351, "structure_is_from": "Alexandria"}, {"formula": "BaZn5", "space_group": "Cmcm", "share_of_atoms": 0.2, "formation_energy_eV_per_atom": -0.26, "structure_is_from": "the Materials Project"}], "energy_above_that_mixture_meV_per_atom": -76}, "notes_on_the_results": {"notes": ["DFT reaches this structure both by itself and after a learned potential has taken the relaxation's first steps. No distortion of lower symmetry was looked for, except any that an order of spins or orbitals brings, so the crystal may be unstable against one.", "The crystal's relaxation moved far from the starting structure.", "Another structure of this formula, one from OQMD in space group Imma, is level with the crystal, and has nearly the same volume.", "No lower state came from starting with parallel spins."]}, "run_times": {"relaxation_and_ground_state": ["The learned potential PET-MAD, first guess at the structure, which DFT may not use (10 atoms): 12 s on 4 vCPUs (AMD EPYC).", "r²SCAN single point, 5 runs (10 atoms): from 9 s (175 k-points, light settings) to 26 s (175 k-points, spin-polarised, light settings) on 4 vCPUs, summing to 94 s.", "r²SCAN relaxation, 4 runs (10 atoms): from 15 s (72 k-points, 6 steps) to 52 s (160 k-points, 7 steps) on 4 vCPUs, summing to 1.9 min.", "r²SCAN relaxation (10 atoms, 350 k-points, 3 steps): 9 s on 16 vCPUs (Intel Xeon).", "r²SCAN single point with band energies (10 atoms, 180 k-points, bands at 118 k-points): 7 s on 16 vCPUs (AMD EPYC).", "r²SCAN single point with density of states (10 atoms, 108 k-points, 864-point k-mesh for the density of states): 49 s on 4 vCPUs (Intel Xeon).", "r²SCAN+SOC single point with density of states (10 atoms, 108 k-points, 864-point k-mesh for the density of states): 15 s on 16 vCPUs (AMD EPYC).", "Together these used 26 vCPU-minutes."]}}